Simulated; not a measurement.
{"formula": "C2H4CdN8O2", "space_group": "P-1", "property": "point defect", "of": {"defect": "C vacancy", "site": ["C", "2i", 0.2417, 0.4796, 0.0364]}, "method": {"name": "r²SCAN+rVV10 supercell at one k-point, searched from several starting structures in PBEsol, corrected for its size, and set against HSE06's band edges", "program": "VASP 6.6.1, with our DFT code for the band edges and the permittivity, and pydefect 0.10.1 for the correction"}, "notes": ["Charges from +2 to −2 were calculated, in a supercell of 136 atoms whose images lie 8.9 Å apart. There, at one mean-value k-point, away from Γ, VASP relaxed 16 defect structures with PBEsol, and then, with r²SCAN+rVV10, the best at each charge that the defect held. A relaxation stops, often at its first step in the second functional, once it is predicted to gain under 4 meV more in the first or 8 meV in the second, and that gain is counted. One that runs out of steps may have up to 50 meV left. The size correction (after Kumagai and Oba) uses a static permittivity of 4.8 to 5.8 by axis. Of three sites it is on the one that is lowest at a charge of 0, by 0.01 and 0.89 eV in PBEsol. Its other charges were started only there, and on another site its levels may differ. Of the four sites that C has, only three were calculated.", "Only the nearest neighbours are listed, so longer bonds may be left out.", "The remaining notes are on the crystal's structure and ground state.", "The gap in r²SCAN+rVV10 is typically 20 to 30% too narrow, by our tests."], "caution": "Some of these results are doubtful; see the notes after them.", "structure": {"cell": {"a": 6.518, "b": 8.926, "c": 13.06, "alpha": 75.16, "beta": 81.02, "gamma": 68.21}, "sites": [["Cd", "2i", 0.2316, 0.4733, 0.2798], ["Cd", "2i", 0.2362, 0.9959, 0.2104], ["C", "2i", 0.2355, 0.642, 0.0382], ["C", "2i", 0.2417, 0.4796, 0.0364], ["C", "2i", 0.2603, 0.9807, 0.4533], ["C", "2i", 0.2649, 0.8175, 0.4552], ["O", "2i", 0.1465, 0.4175, 0.6959], ["O", "2i", 0.1464, 0.9507, 0.7475], ["O", "2i", 0.3687, 0.1153, 0.812], ["O", "2i", 0.3789, 0.6167, 0.7525], ["N", "2i", 0.2204, 0.6863, 0.13], ["N", "2i", 0.2239, 0.3714, 0.1262], ["N", "2i", 0.2248, 0.8395, 0.1013], ["N", "2i", 0.2369, 0.2378, 0.0945], ["N", "2i", 0.2407, 0.8852, 0.9976], ["N", "2i", 0.2477, 0.1987, 0.4951], ["N", "2i", 0.2479, 0.7627, 0.9553], ["N", "2i", 0.249, 0.0456, 0.5362], ["N", "2i", 0.2557, 0.5755, 0.5], ["N", "2i", 0.2569, 0.2241, 0.3916], ["N", "2i", 0.2622, 0.2637, 0.9905], ["N", "2i", 0.2584, 0.6978, 0.5398], ["N", "2i", 0.266, 0.4158, 0.9514], ["N", "2i", 0.2608, 0.6196, 0.3966], ["N", "2i", 0.2642, 0.0895, 0.362], ["N", "2i", 0.2668, 0.7722, 0.3651], ["H", "2i", 0.1875, 0.9786, 0.67], ["H", "2i", 0.1994, 0.4282, 0.6209], ["H", "2i", 0.228, 0.3051, 0.7341], ["H", "2i", 0.2296, 0.8327, 0.7724], ["H", "2i", 0.315, 0.6276, 0.6864], ["H", "2i", 0.2901, 0.0453, 0.8019], ["H", "2i", 0.3269, 0.5397, 0.8087], ["H", "2i", 0.3243, 0.1335, 0.8847]], "relaxed_in": "r²SCAN+rVV10", "starting_structure": "a measured one from the Crystallography Open Database"}, "values": {"stable_charges": null, "transition_levels": null, "formation_energy_with_fermi_level_at_valence_band_top_eV": null, "formation_energy_with_fermi_level_in_mid_gap_eV": null}, "ground_state": {"method": "r²SCAN+rVV10", "program": "our DFT code", "energy_above_hull_meV_per_atom": 214, "magnetic_order": "none"}, "notes_on_the_results": {"notes": ["The band edges are HSE06's, by our DFT code, 4.8 eV apart. Aligned by the mean electrostatic potential, HSE06's valence-band top lies 0.37 eV below r²SCAN+rVV10's, and its conduction-band bottom 0.52 eV above r²SCAN+rVV10's, whose gap is 3.96 eV with the supercell's settings. Unless it is said below, a deep level stays put while those edges move, so its depth changes by that edge's shift.", "The defect's levels aren't settled, since at a charge of +2 and −2 a run didn't finish or didn't settle.", "The study goes on without counting those runs of the defect, so none of the numbers below is settled. That leaves no calculated state at a charge of −2, though one there may be stable. It may lie far lower, so any formation energy below may be far too high, and any charge beyond those that were calculated is a guess. As the Fermi level rises through the gap, the defect's charge goes from +1 to 0, then −1. (+1/0) lies 2.03 eV above the valence-band top and 2.82 eV below the conduction-band bottom. (0/−1) lies 4.29 eV above the valence-band top and 0.56 eV below the conduction-band bottom. But one of the defect's orbitals is on the border between those that move with their band edge and those that don't, which leaves its acceptor level (between 4.29 and 4.81 eV above the valence-band top) unsettled.", "At a charge of 0, its 2 nearest N (at first 1.34 Å away) move by 0.3 to 0.5 Å outwards, and its nearest C (at first 1.44 Å away) moves about 0.15 Å inwards. At a charge of −1, with one unpaired electron and 49% of the atoms' spin on two N, its 2 nearest N (at first 1.34 Å away) move about 0.55 Å outwards, and its nearest C (at first 1.44 Å away) moves about 0.05 Å inwards. At a charge of +1, with one unpaired electron and 55% of the atoms' spin on one N, one N atom nearby moves 1.6 Å, and then has 1 N at 1.19 Å, while 2 other N atoms move 1.0 to 1.2 Å, and one C and one N have formed a bond of 1.40 Å.", "Formation energy, not settled: 1.82 eV with the Fermi level in mid-gap (−0.22 eV at the valence-band top and 1.26 eV at the conduction-band bottom), with a chemical potential, counted from the element at 0 K, of −0.18 eV for C, in equilibrium with solid CdO from the Materials Project, solid CdCO₃ from the Materials Project, solid C₃H₆N₆ and solid NH₄CH₂O₂N from the Materials Project. By these energies the crystal can't form from H₂, N₂ and O₂ at 1000 K and 1 bar (−0.71 eV for H, −1.03 eV for N and −1.10 eV for O), so, of the growths that its competing phases allow, the one that needs the least of those gases is taken, whether or not it is the best. Where the energy is below zero, the defect would form until it had moved the Fermi level. These energies put the crystal 201 meV per atom above its competing phases of other formulas, so it is taken as level with them, which narrows the chemical potentials' range or fixes them.", "At a charge of +1 the defect can capture an electron from the conduction-band bottom, which frees 2.82 eV. Its luminescence isn't settled, since its levels aren't, so these numbers are only for information. The atoms then move, by 11.2 amu^½ Å in mass-weighted distance, and give 0.89 eV to phonons, so the emission peaks at 1.92 eV. Of that relaxation, 0.26 eV is the correction for the cell's size, mostly for the ions' polarisation beyond it. The motion and its forces are only those within the cell. By the forces that set off that motion, the phonons' mean energy is 120 meV, and so the Huang–Rhys factor is 7.4. That makes the band 0.77 eV wide at half its height in the cold, and 0.78 eV at 300 K. The two states' parabolas cross 1.0 eV up, which is the classical barrier to capture without light. Any error in HSE06's gap passes into these energies.", "At a charge of +2 and −2 at least one starting structure didn't settle, or rearranged the whole cell, and is left out."], "on_the_method": {"known_error": "This sort of defect wasn't checked systematically, but donors' levels deeper than 0.1 eV were 0.4 eV from measured ones on average, and anion vacancies' 0.6 eV; formation energies were 0.5 eV off for Schottky and Frenkel pairs, nearly all in halides, and a like calculation of neutral oxygen vacancies was 0.8 eV off."}}, "run_times": {"this_property": ["Our DFT code, r²SCAN single point, 2 runs (68 atoms): 10 s (18 k-points) and 26 s (72 k-points) on 16 vCPUs (AMD EPYC).", "Our DFT code, r²SCAN single point with band energies, 3 runs (68 atoms): from 19 s (32 k-points, bands at 4 k-points) to 34 s (18 k-points, bands at 70 k-points) on 16 vCPUs, summing to 84 s.", "Our DFT code, HSE06 single point with band energies (68 atoms, 12 k-points, bands at 1 k-point): 3.1 min on 32 vCPUs (Intel Xeon).", "Our DFT code, r²SCAN DFPT Γ-point phonons, permittivity and Born charges with their ground state (68 atoms, 18 k-points, further k-points of its own for the field's response): 3.7 min on 16 vCPUs (AMD EPYC).", "pydefect, finite-size charge corrections, 11 runs: 2 to 4 s each on 4 vCPUs, summing to 31 s.", "Its runs, timed or not, include those on the perfect crystal, and any on an element, but not those behind its hull of competing phases."]}}